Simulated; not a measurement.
{"formula": "Ra2IBrF2", "space_group": "P4mm", "property": "electric field gradients and quadrupole couplings", "method": {"name": "r²SCAN+rVV10", "program": "dft", "known_error": "In our tests on 74 crystals, 83 quadrupole couplings of various elements lay typically 10% from the measured ones, and within 25% four times in five, though small ones can be far off."}, "notes": ["The gradients are for atoms at rest. Vzz is the tensor's principal value of largest size. A coupling is the size of eQVzz/h, for the isotope's tabulated quadrupole moment Q (Stone, IAEA, INDC(NDS)-0833, 2021). A site's number counts its element's sites in the structure's order.", "Spin–orbit coupling is left out, which can move the gradients at and beside I. In our tests it moved some heavy elements' by next to nothing, and Bi's in Bi₂Se₃ by over half.", "We haven't compared a gradient at Ra1 and Ra2 with measurement, so the known error doesn't cover it.", "The remaining notes are on the crystal's structure and ground state.", "Nearly all the compounds of Ra from which the hull is built are copies of like elements' compounds, so a missing competing phase is likelier than usual.", "The gap of a halide in r²SCAN+rVV10 is typically 25 to 35% too narrow, by our tests.", "With spin–orbit coupling a gap in r²SCAN+rVV10 is usually too narrow, so it needn't be nearer the real one than the gap without."], "structure": {"cell": {"a": 4.715, "c": 7.822}, "sites": [["Ra", "1a", 0, 0, 0], ["Ra", "1b", 0.5, 0.5, 0.3593], ["I", "1a", 0, 0, 0.5402], ["Br", "1b", 0.5, 0.5, 0.852], ["F", "2c", 0.5, 0, 0.183]], "relaxed_in": "r²SCAN+rVV10", "starting_structure": "a guess, made by putting other elements into another crystal's structure, with its cell estimated from like compounds, by learned potentials and a fit to DFT's volumes"}, "values": {"sites": {"Ra1": {"Vzz_1e21_V_per_m2": 9.35, "asymmetry": 0.0}, "Ra2": {"Vzz_1e21_V_per_m2": 14.9, "asymmetry": 0.0}, "I": {"Vzz_1e21_V_per_m2": -0.38, "asymmetry": 0.0, "isotope": "127I", "quadrupole_coupling_size_MHz": 6.29, "highest_NQR_line_MHz": 1.89}, "Br": {"Vzz_1e21_V_per_m2": -1.37, "asymmetry": 0.0, "Vzz_axis": "along c (towards a neighbouring Ra)", "isotope": "79Br", "quadrupole_coupling_size_MHz": 10.3, "highest_NQR_line_MHz": 5.13}, "F": {"Vzz_1e21_V_per_m2": -0.67, "asymmetry": 0.48}}}, "ground_state": {"method": "r²SCAN+rVV10", "program": "dft", "energy_above_hull_meV_per_atom": 11, "magnetic_order": "none"}, "notes_on_the_results": {"notes": ["By Löwdin's projections, Br's p orbital along the axis of Vzz holds 1.82 electrons, and the two across it 1.81 each on average. These counts move charge from anions to cations, so they compare only between sites with like neighbours, and to about 0.03 electron. In our tests an imbalance of under 0.2 electron followed the gradient poorly."]}, "run_times": {"this_property": ["r²SCAN+rVV10 single point with electric field gradients (6 atoms, 216 k-points): 13 s on 4 vCPUs (AMD EPYC).", "r²SCAN+rVV10 single point (6 atoms, 216 k-points): 25 s on 4 vCPUs (Intel Xeon).", "Together these used 2.5 vCPU-minutes."]}}